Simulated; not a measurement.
{"formula": "TiMnPt2Ga2", "space_group": "P-3m1", "property": "magnetic ground state among collinear orders", "method": {"name": "r²SCAN", "program": "dft", "known_error": "On metals of V to Ni other than oxides and halides in our tests, it told rightly whether a magnet has a net moment or is an antiferromagnet in 82 of 96, made strong magnets' net moments 14% too large on average, and gave moments to 13 of 22 that have no magnetic order. Its competing phases and elements may have used one too. Put on one zero, their energies agreed within 0.13 meV per atom in nine of ten, but about one magnetic run in fifty ended in another state."}, "notes": ["The moments are spins alone, and a site's is that within a sphere whose radius is about 0.4 of its atom's shortest bond.", "The values with spin–orbit coupling rest on a further run, with no atom moved and the spins started along c. All the others leave it out.", "Moments that are too large can reverse the polarisation's sign, as they do in iron.", "In our tests r²SCAN made most magnetic metals' net moments too large, a few by over half. A weak moment can be several times too large, and even a large one may not be real."], "caution": "Some of these results are doubtful; see the notes after them.", "values": {"magnetic_order": "ferrimagnetic", "kind_of_order_is_decided_in_this_method": true, "net_moment_μB_per_formula_unit": 2.71, "magnetisation_T": 0.35, "site_moments_μB": {"Ti": -0.87, "Mn": 3.81, "Pt": 0.04, "Ga": -0.04}, "spin_polarisation_at_fermi_level_percent": -16, "with_spin_orbit": {"sizes_of_spin_moments_μB": {"Ti": 0.83, "Mn": 3.8}, "net_spin_moment_μB_per_formula_unit": 2.75}, "without_it_on_the_same_k_points": {"sizes_of_spin_moments_μB": {"Ti": 0.85, "Mn": 3.81}, "net_spin_moment_μB_per_formula_unit": 2.74}, "list_of_orders": [{"order": "parallel spins on Mn with Ti opposed", "energy_meV_per_magnetic_atom": 0}, {"order": "spins opposed in 1/3 of the Mn–Mn pairs at 4.35 Å and none at 5.53 Å", "energy_meV_per_magnetic_atom": 71}, {"order": "spins opposed in 2/3 of the Mn–Mn pairs at 4.35 Å and none at 5.53 Å", "energy_meV_per_magnetic_atom": 100}, {"order": "spins opposed in none of the Mn–Mn pairs at 4.35 Å and all at 5.53 Å", "energy_meV_per_magnetic_atom": 149}]}, "structure": {"cell": {"a": 4.36, "c": 5.502}, "sites": [["Ti", "1a", 0, 0, 0], ["Mn", "1b", 0, 0, 0.5], ["Pt", "2d", "1/3", "2/3", 0.2542], ["Ga", "2d", "1/3", "2/3", 0.7467]], "relaxed_in": "r²SCAN", "starting_structure": "a calculated one from the Open Quantum Materials Database"}, "ground_state": {"method": "r²SCAN", "program": "dft", "energy_above_hull_meV_per_atom": 18}, "notes_on_the_results": {"notes": ["By their coarse meshes of k-points, the list's energies can be several meV off.", "The polarisation is averaged over about 0.1 eV, and is negative since it favours the minority spin.", "This is the lowest state found from six collinear starts. The list's distances and energies, per Mn, are from rougher runs with fewer k-points, on the structure relaxed from parallel spins. With the two compared states relaxed and with the full k-points, the best other state of short period whose large spins aren't parallel (spins opposed in 2/3 of the pairs at 4.35 Å and none at 5.53 Å) lies 84 meV per Mn higher. An order that turns over less often, as with two layers up and two down, or unevenly, as with one spin in four, lies closer to parallel spins, at +71 meV per Mn in the rougher runs, but isn't counted as the best other state. The list leaves out further states, from +242 up."]}}